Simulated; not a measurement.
{"fragment": "RhCp(CO)", "formula": "RhC6H5O", "abbreviations": {"Cp": "cyclopentadienyl, C5H5"}, "face": "Rh(111)", "about": "Part of a network of reactions for the thermal atomic layer deposition of Rh on itself. The slab was cut from the crystal at rev-vdW-DF2's lattice (a = 3.811 Å), and is 6.6 Å thick, with its lowest 50% of atoms held. In rev-vdW-DF2's tests of this slab with Cl, CO and an adatom, a finer k-mesh than the energies' moved an energy of adsorption by up to 0.01 eV (0.6%), a wider cell (where the site was the same) by 0.04 eV (2.1%), and more held layers by 0.06 eV (3.0%), where the percentages are of those energies' mean size. The clean slab has no moment in rev-vdW-DF2, but r²SCAN+rVV10 has a magnetic state that is 3 meV an atom lower, which isn't used.", "method": "Plane-wave PAW DFT. rev-vdW-DF2 made the structures and vibrations, from starts that learned potentials proposed, and r²SCAN+rVV10, optB88-vdW and RPBE are single points on those structures. optB88-vdW is close kin to rev-vdW-DF2, so their agreement shows little, and RPBE has no dispersion, so it binds large fragments too weakly. A star marks what is adsorbed. Each fragment is alone in its cell on a clean face, where a film that grows is crowded and rough. Energies are electronic, with no zero-point energy unless they say so. The slab is Rh64, with its lowest 32 atoms held, in a cell of 1.01 nm² by 25 Å, with a dipole correction. Its k-mesh is 2×2 shifted for structures and 3×3 shifted for energies, which are extrapolated from a Gaussian smearing of 0.2 eV. Each energy had a search for lower electronic states. rev-vdW-DF2's also tested for a magnet, and the other methods have spin only where it found one. Free molecules and solids were relaxed in rev-vdW-DF2 too, in cells and meshes of their own, and each method has one cutoff for them and the slab. Atoms count as bonded within 1.22 times the sum of their covalent radii plus 0.1 Å, and hollows of different stacking aren't told apart. Wavenumbers are with the slab held still, so by the reduced mass the stretch of a bond to one of its atoms is too low, by up to about half where that atom is much the lighter.", "search": "The learned potential PET-MAD relaxed 64 starts, which were made by docking it at random sites. It then tried 32 changes to the lowest. Another learned potential relaxed 96 more starts. DFT relaxed 6 of the proposed structures. Its state came from none of those searches' starts, but from a second search or a saddle's descent.", "known_errors": ["Against 9 binding energies of H, O and small molecules on Ru, Rh and Ir, derived from measurements, the mean absolute error was 0.33 eV (29% of the mean size) in rev-vdW-DF2, 0.49 (43%) in r²SCAN+rVV10, 0.33 (29%) in optB88-vdW and 0.29 (25%) in RPBE. In rev-vdW-DF2, all of them were too strong. RPBE's error is mostly that of NH₃ and two alkanes, which it binds too weakly or not at all. In rev-vdW-DF2, 7 differences between them of over 0.2 eV (0.61 on average) were 25% off, and 100% had the right sign. So rev-vdW-DF2 missed our pass mark (0.2 eV and 25%, with differences under 50% off and 85% right in sign). Trends between faces are barely tested. No measured case had a halogen, a precursor or a large ligand, or was on Mo or a compound.", "In all 26 whole reactions that were checked against tabulated enthalpies (of metal halides, carbonyls and RuO₄), all four methods put the way from the gaseous precursor to the film too far uphill, by a mean 1.6 to 1.9 eV a molecule (47% to 57% of the mean size). Their spread doesn't show this error, and how it's shared among the steps is unknown.", "A random 75 early fragments were searched again, about three times as hard and from another seed. In rev-vdW-DF2 that found a state over 0.1 eV lower (3% of a mean formation energy) in 6 of them, by at most 0.8 eV. The larger ones among them had had about 50 to 65 starts on PET-MAD, where later ones have 112."], "first_starts_that_became_something_else_on_PET-MAD": {"Rh(Cp)* + CO*": 2, "Rh(cyclo[CCHCHCHCH])(CO)* + H*": 2}, "formation_energy_eV": {"reaction": "Rh(solid) + 6 CH4(g) + H2O(g) → RhCp(CO)* + 10.5 H2(g)", "rev-vdW-DF2": 5.73, "r²SCAN+rVV10": 6.28, "optB88-vdW": 5.7, "RPBE": 8.01, "range": "2.31 eV, 36% of their mean size (0.58 eV without RPBE)", "signs": "agree"}, "in_rev-vdW-DF2": {"bonded": "Rh to 3 Rh; C to 1 Rh (×6)", "bonds_to_the_slab_Å": {"Rh1–Rh(s)": [2.52, 2.53, 2.66], "C2–Rh(s)": [2.2], "C4–Rh(s)": [2.19], "C6–Rh(s)": [2.1], "C8–Rh(s)": [2.24], "C10–Rh(s)": [2.17], "C12–Rh(s)": [1.97]}, "own_bonds_Å": {"Rh1–C2": 2.52, "Rh1–H3": 2.01, "C2–C4": 1.45, "C4–C6": 1.48, "C6–C8": 1.48, "C2–C10": 1.49, "C8–C10": 1.44, "Rh1–C12": 1.96, "C12–O13": 1.19}, "bader_charge_e": -0.34, "bader_charges_e": {"Rh1": 0.16, "C2": -0.14, "C4": -0.08, "C6": -0.08, "C8": -0.09, "C10": -0.07, "C12": 0.8, "O13": -1.1}, "work_function_eV": {"clean": 5.43, "with_it": 4.67}, "d_band_centre_of_the_bonded_atoms_when_clean_eV": -1.77, "largest_move_of_a_slab_atom_Å": 0.26, "wavenumbers_cm-1": "40 85 96 119 134 161 180 203 305 341 365 381 404 448 550 590 730 750 776 785 807 870 884 911 953 957 1026 1051 1197 1244 1261 1321 1326 1761 2675 3036 3066 3078 3091", "poses_and_their_eV_above_it_on_the_structures_mesh": [["Rh to 3 Rh; C to 1 Rh (×6)", 0.0], ["Rh to 3 Rh; C to 1 Rh", 0.12], ["Rh to 3 Rh; C to 3 Rh; O to 1 Rh", 0.15], ["Rh to 3 Rh; C to 1 Rh", 0.17]], "structure_Å": "Rh1 0.00 0.00 2.03; C2 -0.67 2.41 2.30; H3 -0.12 1.75 3.02; C4 -0.19 3.78 2.19; H5 0.76 4.11 2.59; C6 -1.36 4.68 2.10; H7 -1.34 5.65 2.61; C8 -2.56 3.83 2.16; H9 -3.53 4.21 2.50; C10 -2.16 2.45 2.26; H11 -2.77 1.66 2.68; C12 0.22 -1.95 2.14; O13 0.41 -2.69 3.05; Rh(s) 1.43 0.47 0.00; Rh(s) 0.03 -1.90 0.18; Rh(s) -1.37 0.44 -0.03; Rh(s) 0.04 2.77 0.26; Rh(s) -1.32 5.15 0.05; Rh(s) -2.69 2.78 0.18"}, "notes_on_the_results": {"doubts": ["It has a ring that lies on the slab, and holds its Rh by only one carbon, so it's well on the way to splitting."]}, "run_times": ["a search for a fragment's poses with the learned potential PET-MAD (77 atoms): 343 s on 16 vCPUs (AMD EPYC).", "relaxations with a learned potential, and not DFT (77 atoms): 12 s on one shared H100.", "rev-vdW-DF2 relaxation of a slab, 7 runs (64 to 77 atoms): 27 to 450 s each on 16 vCPUs (AMD EPYC).", "rev-vdW-DF2 single point on a slab, with a search for lower electronic states, 3 runs (64 to 77 atoms): 18 to 334 s each on 16 vCPUs (AMD EPYC).", "r²SCAN+rVV10 single point on a slab, with a search for lower electronic states, 2 runs (64 to 77 atoms): 101 to 616 s each on 16 vCPUs (AMD EPYC, Intel Xeon).", "optB88-vdW single point on a slab, with a search for lower electronic states, 2 runs (64 to 77 atoms): 40 to 149 s each on 16 vCPUs (AMD EPYC, Intel Xeon).", "RPBE single point on a slab, with a search for lower electronic states, 2 runs (64 to 77 atoms): 29 to 45 s each on 16 vCPUs (AMD EPYC).", "rev-vdW-DF2 force constants of an adsorbate by finite differences in the DFT code, 3 runs (77 atoms): 323 to 711 s each on 16 vCPUs (AMD EPYC, Intel Xeon)."]}